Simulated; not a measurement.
{"formula": "MnCuAu2", "space_group": "P4/mmm", "property": "optical response and colour of a metal", "method": {"name": "r²SCAN", "program": "dft", "known_error": "In our tests on 21 metals, its reflectance near 633 nm missed the measured one by 4 percentage points in the median, but by 19 to 28 in copper, TiN and AuAl₂, and in an earlier test by 38 in VN."}, "notes": ["The spectrum is that of independent particles, without local fields or spin–orbit coupling. The free electrons' damping isn't calculated, but taken as 0.1 eV. The transitions between bands are smeared by 0.1 eV, and their lifetimes, which would smooth peaks and dips, are left out.", "A reflectance is a flat surface's at normal incidence, and the colour is that of its mirror reflection in daylight. They and ε are means over polarisations. The film is free-standing and has that mean ε, and the sunlight is AM1.5G. The sphere is far smaller than the wavelength, and a value for a range is a mean over photon energy. The dip is the lowest clear local minimum from 390 to 750 nm, and its place is only rough.", "r²SCAN puts the filled d bands of Cu and Au too high, so any transitions from them begin too low, in a true metal by some tenths of an eV. These are the figures of the magnetic order that is given, and can change much with that order. The plasma energy and colour can be far off if the moments are false.", "The lowest plasmon is taken as the first energy at which ε₁ rises through zero with an ε₂ under 2, or under 5 if that zero is sharp.", "The remaining notes are on the crystal's structure and ground state.", "r²SCAN can give a metal moments that are too large, or that the real one lacks, and can choose the wrong order."], "values": {"unscreened_plasma_energy_of_free_electrons_eV": 7.68, "least_unscreened_plasma_energy_over_polarisations_eV": 7.57, "polarisation_of_plasmon_and_onset": "none, as they are those of the mean ε", "lowest_plasmon_eV": null, "interband_onset_eV": null, "reflectance_percent": {"450 nm": 44, "550 nm": 53, "633 nm": 62, "650 nm": 65}, "permittivity_at_633_nm": {"ε1": -6.9, "ε2": 7.9}, "dip_in_reflectance": {"wavelength_nm": 430, "reflectance_percent": 43}, "interband_ε2": {"0.5 eV": 37, "0.75 eV": 28, "1 eV": 18, "1.25 eV": 10, "1.5 eV": 6.5, "2 eV": 7.5, "3 eV": 9.9, "5 eV": 4.6}, "plasmonic_quality_−ε1/ε2_at_633_nm": 0.87, "colour_CIELAB": {"L*": 78, "a*": 3, "b*": 10, "C*": 10}, "sunlight_absorbed_by_an_opaque_piece_percent": 28, "daylight_through_a_10_nm_film_percent": 42, "width_of_hyperbolic_range_eV": 0.0, "absorption_of_a_small_sphere_in_water_um2_per_um3": {"400 to 700 nm": 26, "700 to 1350 nm": 3.2}, "mean_interband_ε2_from_800_to_2500_nm": 19}, "structure": {"cell": {"a": 3.221, "c": 5.971}, "sites": [["Mn", "1a", 0, 0, 0], ["Cu", "1b", 0, 0, 0.5], ["Au", "2h", 0.5, 0.5, 0.2588]], "relaxed_in": "r²SCAN", "starting_structure": "a calculated one from the Alexandria database"}, "ground_state": {"method": "r²SCAN", "program": "dft", "energy_above_hull_meV_per_atom": 23, "magnetic_order": "ferromagnetic"}, "notes_on_the_results": {"notes": ["The free electrons' plasma energy is 7.68 eV (7.6 across c and 7.9 along c). The mean ε₁ first rises through zero at 5.37 eV, but with an ε₂ of 4.6 that is too damped to count as a plasmon. With such a loss a zero counts only if its width is under a fifth of its energy, and this one's width is 3.47 eV. The mean ε has no plasmon up to 24 eV.", "Up to 8 eV, the mean ε₂ of the transitions between bands has local peaks of 11 at 3.2 eV and 5.5 at 6.0 eV. It is already over 1 at 0.3 eV, the lowest energy that is looked at, so no onset is given.", "At 633 nm, by axis, ε is −4.9 + 8.5i across c and −11 + 6.7i along c. Depending on the polarisation, it reflects 55% across c and 75% along c, a contrast of 20 points.", "Between 0.5 and 5 eV, a small sphere of it in water absorbs with its most prominent peak at 4.56 eV, where its cross-section for each volume is 93 μm² per μm³ and ε is −1.8 + 4.3i for the polarisation that absorbs most. The sphere's plasmon needs ε₁ near −3.5 and a small ε₂.", "From 4.94 eV to 5.48 eV, ε₁ is negative for one polarisation and positive for another, and that is the widest of several such stretches. But to count as hyperbolic it has to be larger in size than ε₂ in both, and no such range is 0.05 eV wide. Within that stretch it comes nearest at 5.32 eV, where ε is −0.39 + 4.6i across c and 0.38 + 4.4i along c."]}, "run_times": {"this_property": ["r²SCAN single point with independent-particle optics (4 atoms, 3,468 k-points, 1,734-point k-mesh for the optics, 65 bands, k·p interpolation between the k-points, spin-polarised): 2.5 min on 4 vCPUs (Intel Xeon)."]}}